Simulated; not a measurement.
{"material": "amorphous SiO₂/largely crystalline HfO₂ with an oxide layer of 75% Ge and 25% Th", "family": "dipole layers between amorphous silica and largely crystalline hafnia", "design": {"dopant": "Ge", "codopant": "Th", "share": 25}, "added_cations_1e14_per_cm2": {"Ge": 5.44, "Th": 1.81}, "method": "Learned potentials made this structure. NEP89 quenched the two films, and PET-MAD relaxed them, and then, with every mass set to 25 u, melted the middle of the stack at 5000 K, held it at 3200 K for 4.5 ps, cooled it to 1400 K in 9 ps and then to 100 K, and relaxed it. r²SCAN at 500 eV (PAW, Γ point, dipole correction) then relaxed it for up to 12 steps, towards 0.12 eV/Å. Atoms tagged 0 stayed where the potentials put them, and those tagged 2 moved as one body. The undoped stacks' and crystalline oxides' values were calculated beforehand in the DFT code, with the same PAW files. A threshold shift is the vacuum step of a blank, which is the same stack with a layer of HfO₂, less this stack's.", "check_against_measurements": "This method missed its check: for six elements, differences between mean shifts were 0.32 V off, where 0.25 was allowed and predicting no change gives 0.44. That supports a large change's direction, and not its size. The other quantities are unchecked. No measured shift was compared for Ge. No measured shift was compared for Th.", "limits": "There is no silicon channel, gate metal or fixed charge, and the layer was put at the interface by hand. The potentials have no explicit long-range electrostatics. PET-MAD's energies favour large dipoles more than r²SCAN's do, so it probably exaggerates differences between layers. The slab's free faces can set its gap. The melt's height is fixed by an assumed volume for each oxide, which the added thickness mostly repeats.", "note": "This is one small glass. Its step scatters from glass to glass by 0.6 to 1.2 V, depending on the layer, so only the mean of many is a prediction. A state's shares are as the DFT code divides it among the atoms, and another division would give other shares.", "zero_of_the_shifts": "The blank only adds HfO₂ to HfO₂, which should shift nothing, yet its vacuum step lies 0.26 ± 0.05 V from that of the stack with no layer, for an unknown cause. So the zero of these shifts is unsure by about that much, and those from the blank were mostly more negative than the measured ones. This layer's mean shift is negative from the blank and positive from the stack with no layer, so the calculation doesn't show which way it moves a threshold.", "threshold_shift_of_all_cells_V": {"mean": -0.106, "standard_error": 0.07, "cells": 124, "mean_from_the_stack_with_no_layer": 0.166}, "r2SCAN": {"vacuum_step_hafnia_less_silica_eV": -1.884, "slab_gap_eV": 4.231, "highest_filled_state_shares": {"O": 0.87, "Si": 0.0, "Hf": 0.01, "Ge": 0.01, "Th": 0.1}, "lowest_empty_state_shares": {"O": 0.57, "Si": 0.02, "Hf": 0.16, "Ge": 0.22, "Th": 0.03}, "threshold_shift_V": -0.06, "largest_force_left_eV_per_angstrom": 0.046, "dopants": {"Ge": {"effective_coordination_number": 4.07, "oxygen_bond_angstrom": 1.771, "share_of_its_oxygens_on_Si": 0.39, "share_of_its_oxygens_on_Hf": 0.52}, "Th": {"effective_coordination_number": 4.67, "oxygen_bond_angstrom": 2.3, "share_of_its_oxygens_on_Si": 0.33, "share_of_its_oxygens_on_Hf": 0.44}}, "Si_O_Si_bridges": 41, "oxygens_on_one_Si": 14, "O_O_bonds": 0}, "structure_from_the_learned_potentials": {"cell_angstrom": [10.5, 10.5, 29.0], "elements": "O O O O O Si Si O Si Si Si Si O O O O O O Si O O O Si O Si Si O Si Si O O O O O O Si O O O O Si O O O O Si Si Si O O O Si Si Si O O O O O O O Si O O O Si O O Si Si O O Hf Hf O Hf Hf O Hf O O O O O Hf O O O O Hf O O Hf Hf Hf Hf Hf O Hf O O Hf Hf O O O O O O O O Hf O O Hf O Hf O O O O O Hf O O Hf O O O O O Hf O O O O Hf O Hf O O O Hf O O Ge O O O O Ge O Ge O O O Ge O Ge Th O O O O Th Ge O O", "tags": "111000101010110100111100010011000101110011101011010100111101110001110000212121122211121111122121111122212111222222222221211111122122211121121222111111111111111111111111", "positions_angstrom": [[7.155, 0.684, 9.573], [1.237, 7.837, 9.676], [0.529, 0.554, 11.938], [3.056, 2.138, 5.216], [9.836, 2.84, 7.508], [6.588, 8.017, 8.465], [10.209, 4.604, 12.082], [6.633, 6.939, 7.261], [2.79, 8.218, 9.273], [5.746, 5.693, 6.773], [7.35, 3.552, 12.756], [9.728, 3.36, 5.954], [9.092, 9.926, 10.629], [3.425, 0.931, 13.491], [7.892, 8.933, 8.31], [0.496, 3.247, 11.67], [4.562, 0.267, 6.383], [6.863, 2.815, 7.448], [6.176, 8.412, 13.696], [2.02, 5.888, 11.062], [7.31, 2.556, 11.473], [6.357, 7.367, 9.902], [1.737, 2.535, 6.049], [1.404, 1.349, 7.125], [3.181, 6.99, 6.628], [0.816, 6.25, 9.959], [0.522, 5.616, 8.457], [4.098, 9.515, 7.249], [9.655, 10.226, 12.168], [2.629, 1.675, 11.06], [2.936, 9.624, 8.401], [5.341, 8.984, 8.138], [10.031, 4.957, 6.079], [4.17, 3.246, 12.301], [1.696, 6.51, 6.227], [1.027, 1.825, 11.099], [3.824, 8.136, 10.533], [9.907, 8.913, 13.064], [3.284, 7.019, 8.263], [5.412, 4.876, 8.134], [3.847, 1.678, 12.111], [0.501, 1.735, 9.594], [6.212, 4.694, 12.849], [1.871, 3.975, 6.818], [3.622, 5.526, 13.378], [6.883, 3.196, 5.854], [10.465, 1.32, 16.159], [4.67, 4.764, 12.365], [3.531, 8.483, 6.127], [4.713, 5.646, 11.007], [0.426, 2.668, 5.093], [5.122, 7.217, 10.935], [5.512, 3.273, 8.248], [0.095, 1.511, 8.081], [7.406, 7.582, 14.448], [5.707, 6.724, 16.454], [10.043, 5.67, 10.825], [9.799, 10.296, 16.137], [6.562, 4.777, 5.724], [5.173, 0.951, 11.485], [8.845, 0.797, 13.13], [8.442, 10.237, 9.148], [9.449, 0.382, 7.983], [4.343, 6.039, 6.048], [8.344, 2.953, 5.246], [6.324, 1.654, 10.565], [5.488, 2.76, 9.738], [5.707, 7.643, 12.362], [0.892, 5.282, 6.919], [4.426, 1.811, 6.006], [4.299, 2.592, 7.429], [5.72, 2.302, 5.158], [7.453, 1.722, 23.477], [0.458, 2.712, 19.733], [2.2, 0.578, 23.896], [0.481, 7.942, 19.797], [3.952, 1.729, 23.476], [4.033, 6.145, 18.494], [7.41, 2.885, 16.275], [2.197, 5.832, 23.904], [0.449, 2.982, 21.898], [9.2, 8.272, 23.845], [5.688, 6.818, 20.136], [8.92, 6.656, 16.51], [3.907, 2.52, 19.8], [5.704, 0.578, 23.9], [5.543, 4.084, 17.273], [1.502, 8.138, 16.353], [2.106, 1.469, 19.828], [9.166, 10.436, 18.457], [9.294, 1.506, 19.817], [0.447, 5.507, 22.089], [3.948, 6.982, 23.474], [2.291, 10.463, 18.331], [9.2, 9.64, 22.367], [7.568, 2.699, 19.736], [7.444, 7.867, 19.812], [5.674, 4.107, 19.988], [9.263, 5.415, 18.421], [5.785, 1.572, 20.055], [9.198, 5.83, 23.907], [0.449, 1.725, 23.477], [5.701, 9.643, 22.371], [6.708, 9.873, 13.24], [5.7, 5.834, 23.903], [2.316, 9.33, 20.162], [8.019, 3.74, 18.047], [2.168, 4.064, 20.281], [7.452, 0.257, 22.079], [5.699, 3.02, 23.851], [9.201, 3.017, 23.859], [2.199, 9.646, 22.368], [2.196, 8.273, 23.84], [0.449, 8.233, 21.887], [7.45, 6.979, 23.476], [0.449, 0.26, 22.081], [9.199, 4.389, 22.384], [7.459, 2.98, 21.898], [5.696, 8.274, 23.846], [0.513, 1.334, 17.751], [3.95, 8.234, 21.888], [1.919, 7.531, 13.903], [2.074, 5.294, 18.588], [3.156, 3.478, 18.159], [0.394, 4.065, 18.273], [5.799, 0.06, 18.63], [1.125, 1.705, 15.084], [7.454, 8.229, 21.889], [3.949, 5.506, 22.091], [5.695, 9.355, 20.225], [3.953, 0.26, 22.083], [5.7, 4.394, 22.381], [2.202, 3.02, 23.851], [4.084, 1.057, 18.337], [9.191, 4.104, 20.247], [7.435, 4.683, 15.401], [0.448, 6.981, 23.473], [7.407, 1.285, 18.156], [3.928, 7.852, 19.84], [9.198, 0.573, 23.897], [9.139, 9.349, 20.219], [7.452, 5.506, 22.09], [2.197, 4.393, 22.38], [3.952, 2.982, 21.894], [3.989, 8.975, 18.134], [2.835, 1.269, 15.102], [3.892, 2.662, 15.448], [2.821, 10.488, 16.261], [9.285, 2.396, 15.984], [4.885, 8.632, 14.609], [3.891, 3.928, 16.625], [6.908, 0.847, 15.749], [7.377, 0.734, 14.089], [0.547, 5.336, 13.288], [0.51, 6.543, 18.238], [7.282, 6.148, 18.491], [5.675, 5.444, 18.749], [2.187, 6.787, 20.051], [7.283, 6.374, 15.798], [3.598, 7.612, 15.978], [8.773, 4.275, 12.709], [2.816, 5.3, 16.4], [9.21, 6.834, 19.925], [7.469, 9.204, 18.257], [10.333, 8.108, 15.095], [2.049, 6.17, 12.841], [7.049, 2.537, 14.01], [0.442, 9.395, 18.428]]}, "structure_after_r2SCAN": {"cell_angstrom": [10.5, 10.5, 29.0], "elements": "O O O O O Si Si O Si Si Si Si O O O O O O Si O O O Si O Si Si O Si Si O O O O O O Si O O O O Si O O O O Si Si Si O O O Si Si Si O O O O O O O Si O O O Si O O Si Si O O Hf Hf O Hf Hf O Hf O O O O O Hf O O O O Hf O O Hf Hf Hf Hf Hf O Hf O O Hf Hf O O O O O O O O Hf O O Hf O Hf O O O O O Hf O O Hf O O O O O Hf O O O O Hf O Hf O O O Hf O O Ge O O O O Ge O Ge O O O Ge O Ge Th O O O O Th Ge O O", "tags": "111000101010110100111100010011000101110011101011010100111101110001110000212121122211121111122121111122212111222222222221211111122122211121121222111111111111111111111111", "positions_angstrom": [[7.22, 0.669, 9.513], [1.259, 7.812, 9.713], [0.718, 0.461, 11.812], [3.056, 2.138, 5.216], [9.836, 2.84, 7.508], [6.588, 8.017, 8.465], [10.347, 4.524, 12.082], [6.633, 6.939, 7.261], [2.8, 8.213, 9.277], [5.746, 5.693, 6.773], [7.484, 3.472, 12.674], [9.728, 3.36, 5.954], [9.198, 9.871, 10.555], [3.47, 0.741, 13.232], [7.892, 8.933, 8.31], [0.694, 3.193, 11.706], [4.562, 0.267, 6.383], [6.863, 2.815, 7.448], [6.364, 8.309, 13.579], [2.121, 5.786, 10.957], [7.484, 2.561, 11.324], [6.382, 7.374, 9.91], [1.737, 2.535, 6.049], [1.404, 1.349, 7.125], [3.181, 6.99, 6.628], [0.864, 6.211, 9.946], [0.522, 5.616, 8.457], [4.098, 9.515, 7.249], [9.84, 10.138, 12.055], [2.763, 1.655, 10.861], [2.936, 9.624, 8.401], [5.341, 8.984, 8.138], [10.031, 4.957, 6.079], [4.252, 3.158, 12.239], [1.696, 6.51, 6.227], [1.163, 1.789, 11.029], [3.842, 8.09, 10.527], [10.098, 8.81, 12.92], [3.284, 7.019, 8.263], [5.412, 4.876, 8.134], [3.953, 1.6, 11.949], [0.496, 1.787, 9.582], [6.331, 4.606, 12.72], [1.871, 3.975, 6.818], [3.748, 5.422, 13.299], [6.883, 3.196, 5.854], [10.565, 1.121, 15.89], [4.784, 4.664, 12.262], [3.531, 8.483, 6.127], [4.768, 5.566, 10.917], [0.426, 2.668, 5.093], [5.132, 7.152, 10.906], [5.512, 3.273, 8.248], [0.095, 1.511, 8.081], [7.606, 7.395, 14.197], [5.79, 6.38, 15.973], [10.134, 5.606, 10.849], [9.922, 10.085, 15.874], [6.562, 4.777, 5.724], [5.329, 0.906, 11.417], [9.036, 0.719, 13.003], [8.485, 10.208, 9.126], [9.449, 0.382, 7.983], [4.343, 6.039, 6.048], [8.344, 2.953, 5.246], [6.438, 1.66, 10.494], [5.529, 2.757, 9.735], [5.635, 7.5, 12.385], [0.892, 5.282, 6.919], [4.426, 1.811, 6.006], [4.299, 2.592, 7.429], [5.72, 2.302, 5.158], [7.556, 1.398, 23.143], [0.565, 2.427, 19.392], [2.303, 0.255, 23.562], [0.576, 7.651, 19.456], [4.056, 1.405, 23.143], [4.173, 5.853, 18.189], [7.48, 2.626, 16.025], [2.3, 5.508, 23.57], [0.553, 2.658, 21.564], [9.303, 7.948, 23.512], [5.806, 6.508, 19.86], [9.045, 6.4, 16.233], [3.987, 2.208, 19.467], [5.808, 0.255, 23.566], [5.659, 3.815, 16.991], [1.713, 7.883, 16.192], [2.207, 1.162, 19.513], [9.245, 10.169, 18.135], [9.402, 1.211, 19.496], [0.551, 5.184, 21.756], [4.051, 6.658, 23.14], [2.382, 10.167, 17.998], [9.304, 9.316, 22.034], [7.672, 2.393, 19.43], [7.538, 7.587, 19.48], [5.79, 3.805, 19.697], [9.354, 5.146, 18.09], [5.87, 1.264, 19.726], [9.301, 5.506, 23.573], [0.553, 1.401, 23.143], [5.805, 9.32, 22.038], [6.987, 9.661, 12.93], [5.803, 5.511, 23.57], [2.431, 9.018, 19.819], [8.099, 3.478, 17.782], [2.263, 3.768, 19.944], [7.556, -0.067, 21.745], [5.803, 2.697, 23.518], [9.304, 2.693, 23.526], [2.302, 9.322, 22.034], [2.3, 7.95, 23.506], [0.552, 7.91, 21.553], [7.554, 6.656, 23.142], [0.552, -0.063, 21.748], [9.303, 4.066, 22.051], [7.563, 2.656, 21.564], [5.8, 7.951, 23.512], [0.647, 1.1, 17.464], [4.054, 7.91, 21.554], [2.146, 7.511, 13.67], [2.168, 5.023, 18.239], [3.265, 3.205, 17.838], [0.489, 3.797, 17.944], [5.882, -0.23, 18.292], [1.221, 1.536, 14.826], [7.558, 7.905, 21.556], [4.052, 5.183, 21.757], [5.799, 9.048, 19.891], [4.057, -0.064, 21.75], [5.803, 4.071, 22.048], [2.305, 2.696, 23.518], [4.168, 0.771, 18.0], [9.305, 3.8, 19.932], [7.616, 4.42, 15.124], [0.552, 6.658, 23.14], [7.5, 1.013, 17.851], [4.051, 7.555, 19.506], [9.302, 0.25, 23.564], [9.218, 9.046, 19.892], [7.555, 5.182, 21.756], [2.3, 4.069, 22.047], [4.055, 2.658, 21.561], [4.153, 8.694, 17.799], [2.92, 1.068, 14.846], [4.022, 2.421, 15.18], [2.871, 10.242, 15.946], [9.37, 2.172, 15.747], [5.239, 8.724, 14.633], [4.01, 3.712, 16.326], [7.014, 0.601, 15.484], [7.512, 0.555, 13.836], [0.688, 5.317, 13.259], [0.589, 6.268, 17.918], [7.35, 5.9, 18.124], [5.791, 5.137, 18.477], [2.295, 6.501, 19.697], [7.432, 6.115, 15.474], [3.794, 7.43, 15.639], [8.925, 4.165, 12.709], [2.913, 5.065, 16.115], [9.295, 6.541, 19.598], [7.57, 8.928, 17.923], [10.536, 7.902, 14.906], [2.202, 6.079, 12.713], [7.095, 2.341, 13.798], [0.516, 9.14, 18.133]]}, "run_times": ["melt and quench of 2 cells with the learned potential PET-MAD, 64 runs (168 atoms): 2,076 to 5,942 s each on 4 vCPUs (AMD EPYC, Intel Xeon).", "r²SCAN relaxation, 127 runs (168 atoms): 163 to 1,431 s each on 16 vCPUs (AMD EPYC, Intel Xeon).", "HSE06 single point, 4 runs (168 atoms): 518 to 877 s each on 16 vCPUs (AMD EPYC, Intel Xeon)."]}